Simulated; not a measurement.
{"formula": "NaClO3", "space_group": "P2_13", "property": "the elastic constants, and the bulk, shear and Young's moduli, in a hybrid", "method": {"name": "small strains in a hybrid, starting from the crystal as relaxed in B3LYP", "program": "dft", "run_in": "B3LYP", "as_run": ["The DFT code strained the relaxed crystal in B3LYP. Its stresses are corrected for a coarse k-mesh by runs of r²SCAN."], "in_general": "The crystal is strained slightly along each independent direction, in the hybrid that relaxed it and its own magnetic order. Each cell's atoms are relaxed on a coarse k-mesh, and r²SCAN's change of stress on a fine one corrects for that, except in a magnetic or correlated insulator, or where a strain nearly closes r²SCAN's gap. The moduli are Hill's means at 0 K. The DFT code relaxes the crystal and each strained cell's atoms, and gives the stresses. Our own scripts combine them and fit the constants."}, "notes": ["The DFT code strained the relaxed crystal in B3LYP. Its stresses are corrected for a coarse k-mesh by runs of r²SCAN."], "values": {"bulk_modulus_in_GPa": 25, "shear_modulus_in_GPa": 14, "Young's_modulus_in_GPa": 36}, "structure": {"cell": {"a": 6.649}, "sites": [["Na", "4a", 0.0693, 0.0693, 0.0693], ["Cl", "4a", 0.417, 0.417, 0.417], ["O", "12b", -0.0007, 0.196, 0.4068]], "relaxed_in": "B3LYP", "starting_structure": "a measured one from the Crystallography Open Database"}, "notes_on_the_results": {"notes": ["Elastic constants in GPa (atoms relaxed under strains of about 1%): C₁₁ = 47.4, C₁₂ = 14.3, C₄₄ = 12.7.", "A polycrystal, by Hill's mean: bulk modulus 25.3 GPa, shear modulus 14.1 GPa, Young's modulus 35.7 GPa, Poisson's ratio 0.27.", "Held at the hybrid's lattice and not its own, and with its atoms relaxed, r²SCAN gives a bulk modulus of 22.2 GPa and a shear modulus of 13.4 GPa."]}, "run_times": {"this_calculation": ["r²SCAN relaxation in a fixed cell for the elastic constants (20 atoms, 54 k-points, 5 steps): 27 s on 4 vCPUs (AMD EPYC).", "r²SCAN relaxation in a fixed cell for the elastic constants, 2 runs (20 atoms, 54 k-points): 32 s (7 steps) and 76 s (9 steps) on 16 vCPUs.", "B3LYP relaxation in a fixed cell for the elastic constants, 2 runs (20 atoms, 3×3×3 k-mesh, 6 steps): 3.7 to 11 min each on 16 vCPUs.", "r²SCAN single point for the elastic constants, 4 runs (20 atoms): from 7 s (3×3×3 k-mesh) to 30 s (54 k-points) on 4 vCPUs, summing to 82 s.", "Together these used 4.5 vCPU-hours."]}}